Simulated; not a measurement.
{"material": "amorphous Al₀.₈Hf₀.₂O₁.₆ on GaN", "family": "amorphous insulators on GaN and silicon carbide", "design": {"channel": "GaN", "host": "Al", "guest": "Hf", "share": 0.2, "nitrogen": 0}, "what": "one cell of amorphous Al₀.₈Hf₀.₂O₁.₆", "formula": "Al36Hf9O72", "method": "Quenched from the melt with the learned potential PET-MAD, which also gave the vibrations, and relaxed with its cell in r²SCAN (our DFT code). The gap with vibrations is from one snapshot, so its difference from the gap at rest is noisy. A gap is at Γ. It passes over one filled level for every 20 anions, and up to as many empty ones that are spread over fewer than ten atoms. Our DFT code is version 0.2.0, and VASP is version 6.6.1, in our patched build r10. PET-MAD gives forces in two ways, as the gradient of its energy and by a quicker direct prediction, which needn't agree with it. This cell was quenched with the gradient, and the glasses in the method's own check against measurements with the direct forces. The optical permittivity is from r²SCAN in VASP.", "check_against_measurements": {"summary": "Barriers for holes were compared with 18 photoemission values from three groups, mostly of simple oxides on GaN. A change of insulator within one group's values was 0.63 eV off, against 1.03 eV for predicting no change, but among the metal oxides alone it was hardly better than predicting no change. Barriers for electrons failed the same check (1.6 eV off, no better than no change), and oxynitrides, the interface's own dipole and the other properties are unchecked.", "properties": {"barrier for holes": {"bar": "missed, with an error in a change of 0.63 eV, where 0.5 was allowed and predicting no change gives 1.03", "least_change_taken_as_resolved": "0.65 eV"}}, "failed": {"barrier for electrons": "an error in a change of 1.63 eV, against a bar of 0.50 and 1.60 for predicting no change"}}, "known_limit": "Against 12 measured cases on GaN and SiC, ten of this method's conduction edges were within about 0.8 eV, as often high as low. MgO's was about 3 eV too low, and that of an oxide of Al and Ti 1.5 eV too high. So a change in the barrier for electrons between insulators was no better than predicting none.", "caveats": ["By our own rule, a cell is partly crystallised if its cations' strongest Bragg peak is over half a perfect crystal's. Glassy ones have 0.15 to 0.4 of it, and some lie between.", "The hybrid's gaps of these glasses can miss those of real films by about 2 eV either way. Silica's is 9.9 eV against a measured 8.9 (Afanas'ev and Stesmans, 2000), and MgO's barriers on GaN are 2.3 eV for holes and 0.1 for electrons, against a measured 1.2 and 2.8 (Supardan and colleagues, 2019)."], "quench_ps": 13.8, "partly_crystallised": false, "density_g_cm3": 4.736, "optical_permittivity_zz": 3.08, "gap_ev": {"r2scan": 4.485, "hse06": 5.597, "dielectric_dependent_pbe0": 7.099, "dielectric_dependent_pbe0_with_vibrations": 6.89}, "cations": {"Al": {"anions_around": 4.722, "median_bond_angstrom": 1.821}, "Hf": {"anions_around": 6.222, "median_bond_angstrom": 2.104}}, "largest_force_left_ev_angstrom": 0.033, "structure_from_learned_potential": {"lattice_angstrom": [[10.962, 0.0, 0.0], [0.0, 10.962, 0.0], [0.0, 0.0, 10.962]], "sites_fractional": [["O", 0.6302, 0.1126, 0.7232], ["O", 0.9949, 0.2286, 0.1009], ["O", 0.4297, 0.8936, 0.9926], ["O", 0.7649, 0.673, 0.2182], ["O", 0.6524, 0.4471, 0.3349], ["O", 0.5945, 0.2546, 0.1214], ["O", 0.013, 0.4378, 0.663], ["Al", 0.9099, 0.8153, 0.6511], ["O", 0.1205, 0.7505, 0.3824], ["O", 0.9314, 0.9469, 0.7427], ["O", 0.5615, 0.0918, 0.9545], ["O", 0.6434, 0.51, 0.087], ["O", 0.9614, 0.251, 0.79], ["O", 0.8135, 0.0202, 0.3473], ["Al", 0.9216, 0.6548, 0.8381], ["O", 0.5069, 0.716, 0.2159], ["Al", 0.4182, 0.6745, 0.7096], ["Al", 0.1902, 0.721, 0.885], ["O", 0.2631, 0.5562, 0.307], ["Hf", 0.0494, 0.9197, 0.3856], ["O", 0.9182, 0.9164, 0.0587], ["Al", 0.0731, 0.278, 0.6681], ["Hf", 0.0625, 0.5667, 0.3575], ["Al", 0.2915, 0.1864, 0.6288], ["Al", 0.5884, 0.9249, 0.9917], ["O", 0.0328, 0.3857, 0.325], ["Al", 0.4142, 0.7175, 0.9906], ["O", 0.0694, 0.0947, 0.9278], ["O", 0.918, 0.8337, 0.4935], ["Al", 0.3398, 0.9248, 0.8589], ["Al", 0.9318, 0.193, 0.9442], ["Al", 0.8915, 0.3904, 0.7604], ["O", 0.5758, 0.7265, 0.9856], ["O", 0.6825, 0.8863, 0.8665], ["Hf", 0.9329, 0.7451, 0.0911], ["Hf", 0.1652, 0.1326, 0.1793], ["Al", 0.1083, 0.5675, 0.6651], ["O", 0.0181, 0.6974, 0.7024], ["O", 0.8004, 0.7098, 0.7261], ["O", 0.0375, 0.7084, 0.9386], ["Al", 0.7592, 0.9963, 0.777], ["O", 0.9065, 0.8385, 0.2647], ["Al", 0.6251, 0.4814, 0.7106], ["O", 0.7316, 0.9026, 0.6271], ["O", 0.1936, 0.3264, 0.8065], ["Al", 0.8319, 0.7384, 0.3701], ["O", 0.6837, 0.7678, 0.4373], ["O", 0.216, 0.5781, 0.7886], ["O", 0.4677, 0.6121, 0.4496], ["Al", 0.675, 0.7152, 0.8545], ["Al", 0.5075, 0.7535, 0.3706], ["Al", 0.2001, 0.1851, 0.8874], ["Al", 0.7733, 0.4782, 0.9775], ["O", 0.2588, 0.73, 0.0427], ["O", 0.659, 0.5571, 0.5735], ["O", 0.5679, 0.7288, 0.7177], ["O", 0.3995, 0.3736, 0.154], ["Al", 0.4994, 0.4454, 0.0515], ["O", 0.8228, 0.2642, 0.3066], ["O", 0.1728, 0.565, 0.5188], ["Al", 0.3042, 0.6453, 0.4554], ["Al", 0.321, 0.4014, 0.2871], ["O", 0.4044, 0.2462, 0.7256], ["O", 0.1816, 0.8855, 0.8363], ["O", 0.8965, 0.599, 0.4049], ["O", 0.8076, 0.6827, 0.9662], ["Al", 0.735, 0.5121, 0.2246], ["Al", 0.0734, 0.9984, 0.7984], ["O", 0.3832, 0.1184, 0.5138], ["O", 0.3316, 0.7427, 0.5941], ["O", 0.9034, 0.4993, 0.8725], ["O", 0.5909, 0.1421, 0.3669], ["O", 0.1785, 0.9619, 0.5056], ["Hf", 0.4186, 0.1931, 0.0646], ["O", 0.0404, 0.1188, 0.3405], ["Al", 0.107, 0.2635, 0.4182], ["O", 0.358, 0.7508, 0.8378], ["Al", 0.6791, 0.7197, 0.6024], ["O", 0.2334, 0.2375, 0.0391], ["O", 0.674, 0.8883, 0.1303], ["Hf", 0.3462, 0.4251, 0.8295], ["O", 0.1497, 0.931, 0.2202], ["O", 0.7421, 0.3619, 0.7099], ["O", 0.4047, 0.5503, 0.97], ["Hf", 0.2235, 0.7606, 0.2203], ["O", 0.3415, 0.0873, 0.1831], ["Al", 0.4831, 0.2298, 0.4503], ["O", 0.4705, 0.3339, 0.9319], ["O", 0.863, 0.4623, 0.1401], ["Al", 0.4804, 0.1162, 0.7935], ["O", 0.3411, 0.7884, 0.368], ["Al", 0.6981, 0.1801, 0.0011], ["O", 0.7883, 0.3121, 0.9653], ["O", 0.1641, 0.1182, 0.7166], ["O", 0.6669, 0.5407, 0.8519], ["O", 0.9852, 0.2329, 0.5277], ["O", 0.2228, 0.2671, 0.2998], ["O", 0.77, 0.1383, 0.5373], ["Al", 0.6867, 0.2341, 0.6328], ["Al", 0.5595, 0.4719, 0.4587], ["Al", 0.639, 0.7275, 0.1326], ["Al", 0.6826, 0.2036, 0.2478], ["O", 0.4548, 0.511, 0.7083], ["Al", 0.8171, 0.9645, 0.1768], ["O", 0.5131, 0.9068, 0.4491], ["O", 0.8045, 0.0977, 0.899], ["Hf", 0.3503, 0.9238, 0.5381], ["O", 0.3405, 0.0945, 0.8984], ["O", 0.1981, 0.2908, 0.5537], ["O", 0.7579, 0.1087, 0.1367], ["Hf", 0.6809, 0.9848, 0.4698], ["Al", 0.9323, 0.3327, 0.2048], ["O", 0.0678, 0.6535, 0.1874], ["O", 0.424, 0.3724, 0.4058], ["Al", 0.8841, 0.1638, 0.4204], ["O", 0.407, 0.9775, 0.7156], ["O", 0.579, 0.3195, 0.5513]]}, "structure_after_r2scan": {"lattice_angstrom": [[11.472, -0.158, -0.353], [-0.158, 10.644, -0.113], [-0.353, -0.113, 10.725]], "sites_fractional": [["O", 0.6087, 0.1443, 0.7388], ["O", 0.9896, 0.2199, 0.0963], ["O", 0.4336, 0.8956, 1.0], ["O", 0.7311, 0.6761, 0.2557], ["O", 0.6508, 0.4225, 0.332], ["O", 0.5853, 0.2757, 0.1276], ["O", 0.0115, 0.4161, 0.6718], ["Al", 0.9325, 0.8044, 0.6508], ["O", 0.1238, 0.7376, 0.3788], ["O", 0.9637, 0.9373, 0.7386], ["O", 0.5615, 0.0945, 0.9694], ["O", 0.6479, 0.5297, 0.0951], ["O", 0.9714, 0.2314, 0.8085], ["O", 0.8111, 0.025, 0.361], ["Al", 0.9249, 0.6561, 0.844], ["O", 0.4897, 0.7161, 0.1808], ["Al", 0.4368, 0.6811, 0.7073], ["Al", 0.2018, 0.7139, 0.878], ["O", 0.2475, 0.5457, 0.2965], ["Hf", 0.0595, 0.9103, 0.3827], ["O", 0.9125, 0.9778, 0.0634], ["Al", 0.0763, 0.2606, 0.6753], ["Hf", 0.0505, 0.5569, 0.3465], ["Al", 0.2883, 0.171, 0.6219], ["Al", 0.5865, 0.9229, 0.0018], ["O", 0.031, 0.3691, 0.3248], ["Al", 0.4265, 0.7109, 0.0034], ["O", 0.0944, 0.0695, 0.9408], ["O", 0.9378, 0.8278, 0.4916], ["Al", 0.3564, 0.9211, 0.8525], ["Al", 0.9439, 0.1297, 0.9548], ["Al", 0.9012, 0.3754, 0.78], ["O", 0.5831, 0.7358, 0.9788], ["O", 0.6788, 0.9018, 0.8774], ["Hf", 0.9625, 0.7997, 0.0787], ["Hf", 0.1607, 0.116, 0.1639], ["Al", 0.1054, 0.5482, 0.6625], ["O", 0.0124, 0.6715, 0.7005], ["O", 0.8086, 0.7296, 0.7229], ["O", 0.0507, 0.7311, 0.9317], ["Al", 0.7141, 0.0219, 0.7812], ["O", 0.9016, 0.8422, 0.2547], ["Al", 0.6341, 0.4912, 0.703], ["O", 0.7065, 0.9347, 0.6372], ["O", 0.1984, 0.327, 0.8109], ["Al", 0.8339, 0.7461, 0.3708], ["O", 0.7127, 0.7951, 0.4539], ["O", 0.216, 0.5716, 0.7852], ["O", 0.4607, 0.6103, 0.4194], ["Al", 0.685, 0.7327, 0.8573], ["Al", 0.4771, 0.752, 0.3379], ["Al", 0.2069, 0.1842, 0.8894], ["Al", 0.7662, 0.4876, 0.9817], ["O", 0.2694, 0.7076, 0.0347], ["O", 0.6526, 0.5728, 0.5626], ["O", 0.5784, 0.7424, 0.7145], ["O", 0.4, 0.3704, 0.1544], ["Al", 0.5173, 0.4263, 0.0612], ["O", 0.825, 0.275, 0.3281], ["O", 0.1647, 0.5526, 0.5141], ["Al", 0.2943, 0.6354, 0.4479], ["Al", 0.3139, 0.3923, 0.279], ["O", 0.393, 0.2578, 0.7152], ["O", 0.2052, 0.8747, 0.8284], ["O", 0.8866, 0.5861, 0.3804], ["O", 0.8278, 0.7131, 0.9714], ["Al", 0.7549, 0.515, 0.2557], ["Al", 0.0988, 0.9823, 0.7948], ["O", 0.3833, 0.1168, 0.5056], ["O", 0.3433, 0.7317, 0.5831], ["O", 0.9028, 0.4998, 0.8892], ["O", 0.586, 0.1552, 0.371], ["O", 0.1917, 0.9596, 0.5034], ["Hf", 0.4123, 0.1814, 0.0815], ["O", 0.0618, 0.0957, 0.3219], ["Al", 0.1075, 0.243, 0.4103], ["O", 0.3734, 0.7415, 0.8381], ["Al", 0.6842, 0.7404, 0.6042], ["O", 0.2397, 0.2346, 0.0447], ["O", 0.6753, 0.8914, 0.1432], ["Hf", 0.3521, 0.4282, 0.8219], ["O", 0.1246, 0.8972, 0.185], ["O", 0.7591, 0.3798, 0.7025], ["O", 0.4246, 0.5369, 0.9728], ["Hf", 0.2108, 0.7316, 0.202], ["O", 0.3284, 0.0677, 0.1872], ["Al", 0.4794, 0.2337, 0.4577], ["O", 0.4656, 0.3132, 0.9279], ["O", 0.8497, 0.4485, 0.1481], ["Al", 0.4795, 0.1697, 0.8253], ["O", 0.3266, 0.7838, 0.3488], ["Al", 0.693, 0.1935, 0.0083], ["O", 0.7255, 0.3348, 0.9457], ["O", 0.1695, 0.112, 0.7218], ["O", 0.6817, 0.5617, 0.8469], ["O", 0.995, 0.1982, 0.5264], ["O", 0.217, 0.2613, 0.2927], ["O", 0.7568, 0.1514, 0.5528], ["Al", 0.6805, 0.2502, 0.643], ["Al", 0.555, 0.4781, 0.4485], ["Al", 0.6365, 0.7108, 0.1326], ["Al", 0.6719, 0.2508, 0.2689], ["O", 0.4653, 0.5159, 0.7083], ["Al", 0.8065, 0.986, 0.1876], ["O", 0.5117, 0.8945, 0.4295], ["O", 0.7945, 0.1131, 0.8989], ["Hf", 0.3582, 0.9194, 0.5256], ["O", 0.3467, 0.0977, 0.8978], ["O", 0.1925, 0.2772, 0.5531], ["O", 0.7502, 0.1377, 0.1534], ["Hf", 0.6714, 0.9874, 0.4635], ["Al", 0.9219, 0.3139, 0.2049], ["O", 0.0498, 0.645, 0.1735], ["O", 0.4214, 0.3728, 0.4022], ["Al", 0.8637, 0.1691, 0.445], ["O", 0.3991, 0.9699, 0.703], ["O", 0.5737, 0.337, 0.563]]}, "run_times": ["r²SCAN and HSE06 on the channel's crystal in our DFT code (4 atoms): 11 s on 16 vCPUs (Intel Xeon).", "melt and quench of the insulator on the channel with PET-MAD, 10 runs (294 atoms): 1,161 to 2,501 s each on 16 vCPUs (AMD EPYC).", "r²SCAN relaxation of the stack in our DFT code, 10 runs (384 atoms): 288 to 586 s each on 16 vCPUs (AMD EPYC, Intel Xeon).", "melt, quench and vibrations of the glass with PET-MAD, on its energy's gradient, 6 runs (117 atoms): 4,605 to 6,360 s each on 4 vCPUs (AMD EPYC).", "r²SCAN relaxation of the glass in our DFT code, 6 runs (117 atoms): 74 to 332 s each on 16 vCPUs (AMD EPYC).", "levels of the glass in our DFT code, once with HSE06 and twice with dielectric-dependent PBE0, 6 runs (117 atoms): 200 to 386 s each on 16 vCPUs (AMD EPYC)."]}